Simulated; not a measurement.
{"formula": "Nb2FePtSn2", "space_group": "I-42d", "property": "relaxed structure and formation energy", "method": {"name": "r²SCAN", "program": "dft", "known_error": "On alloys and other crystals with few anions or none in our tests, it missed measured formation enthalpies by 0.05 eV per atom and volumes by 1.5% on average. Its competing phases and elements may have used one too. Put on one zero, their energies agreed within 0.13 meV per atom in nine of ten, but about one magnetic run in fifty ended in another state."}, "notes": ["A learned potential took the relaxation's first steps, and DFT finished it. No distortion of lower symmetry was looked for, except any that an order of spins or orbitals brings, so the crystal may be unstable against one.", "The values with spin–orbit coupling rest on a further run, with no atom moved. All the others leave it out.", "The hull is built from a list of measured and predicted phases of these elements, in the same method. Most of those were relaxed by a learned potential and then loosely by DFT, which in a few left the potential's cell as it was.", "In our tests the cohesive energies of 22 transition metals missed by 0.4 eV per atom on average, and a compound carries its elements' errors in proportion.", "Our list of phases has no other structure of this formula, so none was compared.", "r²SCAN puts the magnetic metals Cr, Fe and Co too low in energy beside many of their compounds, so one that has been made can seem unstable, most of all where that element is among its competing phases. In our tests, the formation energies of CoSb, Co₂P, Zr₂Co, HfCo₂, FeGe, FeSi and Cr₃Si lay about 0.1 to 0.2 eV per atom above measured ones, but those of Pt's alloys with Cr or Fe (CrPt₃, FePt, FePt₃ and Fe₃Pt) lay about as far below.", "In an intermetallic compound, boride, carbide or silicide of a transition metal, the gap in r²SCAN can be too wide as well as too narrow."], "caution": "Some of these results are doubtful; see the notes after them.", "values": {"formation_energy_eV_per_atom": -0.37, "energy_above_hull_meV_per_atom": 0, "cohesive_energy_eV_per_atom": 5.33, "band_gap_eV": 0.7, "gap_is_direct": false, "least_direct_gap_eV": 0.82, "density_g_per_cm3": 9.87, "volume_Å3_per_atom": 18.9, "magnetic_order": "none", "formation_energy_with_spin_orbit_eV_per_atom": -0.37, "band_gap_with_spin_orbit_eV": 0.68, "least_direct_gap_with_spin_orbit_eV": 0.8, "dimensions_of_bonding": 3, "is_polar": false, "nearest_neighbours_Å": {"Nb–Fe": 2.58, "Fe–Sn": 2.6, "Pt–Sn": 2.68}, "neighbours": {"Nb": "2 Fe at 2.58 Å, 2 Pt at 2.70 Å and 6 Sn at 2.88 to 3.23 Å", "Fe": "4 Nb at 2.58 Å and 4 Sn at 2.60 Å", "Pt": "4 Sn at 2.68 Å and 4 Nb at 2.70 Å", "Sn": "2 Fe at 2.60 Å, 2 Pt at 2.68 Å and 6 Nb at 2.88 to 3.23 Å"}, "lowest_mixture_of_other_formulas": [{"formula": "Nb4Pt5Sn5", "space_group": "I-4", "share_of_atoms": 0.467, "formation_energy_eV_per_atom": -0.611, "structure_is_from": "OQMD"}, {"formula": "Nb6Sn5", "space_group": "Immm", "share_of_atoms": 0.367, "formation_energy_eV_per_atom": -0.183, "structure_is_from": "the Materials Project"}, {"formula": "Fe", "share_of_atoms": 0.167}], "energy_above_that_mixture_meV_per_atom": -18}, "structure": {"cell": {"a": 6.118, "c": 12.12}, "sites": [["Nb", "8d", 0.2327, 0.25, 0.125], ["Fe", "4a", 0, 0, 0], ["Pt", "4b", 0, 0, 0.5], ["Sn", "8d", 0.7611, 0.25, 0.125]], "relaxed_in": "r²SCAN", "before_relaxation": {"source": "a calculated one from the Open Quantum Materials Database", "space_group": "I-42d", "cell": {"a": 6.155, "c": 12.179}, "sites": [["Nb", "8d", 0.2324, 0.25, 0.125], ["Fe", "4a", 0, 0, 0], ["Pt", "4b", 0, 0, 0.5], ["Sn", "8d", 0.7609, 0.25, 0.125]]}}, "notes_on_the_results": {"notes": ["With a gap as narrow as this crystal's, r²SCAN can put the wrong valley lowest, as it does in Ge.", "The formation energy is relative to bcc Nb, ferromagnetic bcc Fe, fcc Pt and grey Sn.", "The relaxed crystal is itself among the listed phases, one from OQMD.", "No moments survive from a start with parallel spins.", "The band gap is indirect, from the zone-boundary point k = (0.5, 0.5, 0) to Γ. The least direct gap lies at Γ. Here k is in the reciprocal axes of the conventional cell."]}, "run_times": {"relaxation_and_ground_state": ["The learned potential PET-OMat, first guess at the structure, which DFT may not use (12 atoms): 9 s on 4 vCPUs (AMD EPYC).", "r²SCAN single point, 4 runs (12 atoms): from 14 s (75 k-points) to 24 s (6×6×6 k-mesh) on 4 vCPUs (AMD EPYC), summing to 83 s.", "r²SCAN relaxation (12 atoms, 75 k-points, 7 steps): 29 s on 4 vCPUs (AMD EPYC).", "r²SCAN single point with band energies (12 atoms, 5×5×5 k-mesh, bands at 71 k-points): 11 s on 16 vCPUs (AMD EPYC).", "r²SCAN single point with band energies (12 atoms, 5×5×5 k-mesh, bands at 10 k-points): 20 s on 4 vCPUs (AMD EPYC).", "r²SCAN+SOC single point with band energies (12 atoms, 75 k-points, bands at 8 k-points): 17 s on 16 vCPUs (AMD EPYC).", "Together these used 17 vCPU-minutes."]}}